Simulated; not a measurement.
{"formula": "ZnMnGa4S8", "space_group": "P-4", "property": "orbital make-up of the electronic states", "method": {"name": "r²SCAN, with Löwdin's projections of the states", "program": "our DFT code", "known_error": "In our tests on 61 crystals, our DFT code and VASP agreed within 0.05 eV on a centre and 1 point on a share nine times in ten, but another choice of orbitals often changes a share by 10 to 60% of itself, and typically moves a centre by 0.1 eV, or by 0.3 for an early metal's d and 0.7 for a metal's p."}, "notes": ["Our DFT code projects the states on free atoms' orbitals, made orthogonal by Löwdin's method, and our own script averages over energy, so counts and shares are approximate.", "A shell's centre is the mean energy of the middle 80% of its filled states, over all its element's atoms, and its marks are the means around their 10% and 90% points. Its count includes its share of the bonds, so a formally empty shell has one too.", "In our tests against measurement (in arXiv:1505.05245 and arXiv:2007.11150), r²SCAN put the d states of Zn and Cd 1.6 to 3.2 eV too high.", "Energies are from the valence-band top, and states are counted down to −12 eV, or −17 for Zn 3d, Ga 4s, Ga 4p and S 3p. A shell may have gaps between its marks, so its centre is a mean and needn't be a level. Weight in a distant band can pull a mark far out, and the centre too.", "The shares of the highest filled and the lowest empty state are means over any states that are degenerate with them. Those within 0.3 eV can differ, since a flatter band nearby can outweigh that state.", "The rest of the states lies in shells that aren't named, such as most elements' outer s, or in no orbital, as between the atoms. Most metals' empty p shells aren't projected on, so their neighbours' counts and shares take in part of that weight.", "The remaining notes are on the crystal's structure and ground state.", "r²SCAN can choose the wrong magnetic order, or give one to a crystal that really has none."], "caution": "The crystal's structure or ground state is in some doubt; see the notes after the results.", "structure": {"cell": {"a": 5.377, "c": 10.355}, "sites": [["Zn", "1a", 0, 0, 0], ["Mn", "1d", 0.5, 0.5, 0.5], ["Ga", "1b", 0, 0, 0.5], ["Ga", "1c", 0.5, 0.5, 0], ["Ga", "2g", 0, 0.5, 0.2478], ["S", "4h", 0.2385, 0.2426, 0.6324], ["S", "4h", 0.2523, 0.7421, 0.8712]], "relaxed_in": "r²SCAN", "starting_structure": "a calculated one, made by putting other elements into a structure from the Materials Project or the Crystallography Open Database and relaxing it with the learned potential PET-OMat"}, "values": {"filled_shells": {"Zn 3d": {"electrons_per_atom": 10.0, "centre_eV": -6.24, "lower_mark_eV": -6.6, "upper_mark_eV": -5.4}, "Mn 3d": {"electrons_per_atom": 5.3, "centre_eV": -2.2, "lower_mark_eV": -3.7, "upper_mark_eV": -0.4}, "Ga 4s": {"electrons_per_atom": 1.0, "centre_eV": -7.66, "lower_mark_eV": -13.4, "upper_mark_eV": -4.4}, "Ga 4p": {"electrons_per_atom": 1.7, "centre_eV": null, "lower_mark_eV": null, "upper_mark_eV": -1.9}, "S 3p": {"electrons_per_atom": 4.7, "centre_eV": -2.51, "lower_mark_eV": -5.5, "upper_mark_eV": -0.7}}, "shares_within_0.3_eV_of_the_valence_band_top_percent": {"S 3p": 70, "Mn 3d": 24, "Ga 4p": 2, "the rest": 4}, "shares_within_0.3_eV_of_the_conduction_band_bottom_percent": {"Mn 3d": 60, "Ga 4s": 14, "S 3p": 10, "Ga 4p": 4, "the rest": 12}, "shares_of_the_highest_filled_state_percent": {"S 3p": 73, "Mn 3d": 21, "Ga 4p": 2, "the rest": 3}, "shares_of_the_lowest_empty_state_percent": {"Mn 3d": 35, "Ga 4s": 22, "S 3p": 13, "Ga 4p": 1, "the rest": 29}}, "ground_state": {"method": "r²SCAN", "program": "our DFT code", "energy_above_hull_meV_per_atom": 1, "magnetic_order": "antiferromagnetic"}, "notes_on_the_results": {"notes": ["Part of Ga 4p lies far down, among the s bands, which pull its lower mark down to −12.8 eV, and can pull its centre too, which comes out at −6.15 eV, so neither is given as a value.", "The remaining notes are on the crystal's structure and ground state.", "Without a U, the gap in r²SCAN of a compound with moments on an open d shell can be several times too narrow."]}, "run_times": {"this_property": ["Our DFT code, r²SCAN single point with density of states (28 atoms, 45 k-points, 396-point k-mesh for the density of states, spin-polarised): 3.0 min on 16 vCPUs (AMD EPYC)."]}}